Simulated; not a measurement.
{"material": "amorphous Sb₃₁Ge₇S₅₀Se₁₂", "nominal_atomic_percent": {"Ge": 7.0, "S": 50.0, "Sb": 31.0, "Se": 12.0}, "how_its_cells_were_made": "A learned potential (a NEP) cooled 6 melts of about 100 atoms (starting temperature 1200 K) at 0.7 K/ps, under 0.3 GPa, and another, PET-MAD, annealed them. VASP, in r²SCAN+rVV10 without spin, then relaxed each glass's atoms and volume at 0 K. The melts were cooled under a load, which was chosen to bring six trial glasses near their measured densities. So fast a quench leaves more disorder than a real glass has, and the composition may really crystallise or unmix.", "cells": 6, "density": {"method": "The volume that VASP's r²SCAN+rVV10 gave after the learned potential's quench.", "known_error": "It was about 4% under the measured density in 32 chalcogenide glasses and films.", "g_per_cm3": 3.99}, "thermal_conductivity": {"method": "Calculated by the harmonic theory of Allen and Feldman, in r²SCAN+rVV10 without spin, by our plane-wave PAW DFT code. That relaxed each cell's atoms again at its volume, to 0.003 eV/Å, and found its force constants by perturbation theory, at 300 eV and Γ. They were interpolated to 4×4×4 wavevectors, with the long-ranged forces of the Born charges. A mode's diffusivity sums its couplings to the others by the heat flux, and we gave that sum's delta function a Gaussian's standard deviation of 0.45 to 0.49 meV, which is four spacings of the lower half of the modes. The modes have Bose–Einstein statistics, and the structure is frozen at every temperature. Anharmonicity, the long free paths of sound waves, any electrons' heat and a film's interfaces are left out.", "known_error": "It usually reads low, and it failed its check on changes. For about 35 chalcogenide glasses and films at room temperature, it gave a median of about 0.75 of the measured value, and 0.6 to 1.15 for eight in ten. Most bulk selenides read about 0.7, as did Ge₂Sb₂Te₅, the best-measured film, while one laboratory's films and two Te-rich glasses mostly read high. It followed the changes among bulk Ge–Ga–Se glasses, but among like tellurides it did worse than assuming none. Other temperatures are unchecked, and many such glasses soften or crystallise below 600 K.", "numerical_tests": "In tests on about ten chalcogenide cells, another k-point moved the value at 300 K by up to 4%, and the recommended 500 eV by about 1% at most. Leaving out the Born charges' forces lowered it by 2 to 6%. VASP's force constants, with our own sum, gave 7% more in one cell. Twice the atoms moved GeSe₂'s by −1 ± 3%.", "cautions": ["Some of these results are doubtful; see the notes after them."], "at_300_k_w_per_m_k": 0.174, "its_standard_error_over_the_cells": 0.003, "by_cell_at_300_k_w_per_m_k": {"1": 0.185, "2": 0.167, "3": 0.183, "4": 0.165, "5": 0.168, "6": 0.174}, "thermal_diffusivity_at_300_k_mm2_per_s": 0.129, "by_temperature_w_per_m_k": {"100 K": 0.144, "150 K": 0.159, "200 K": 0.167, "250 K": 0.171, "300 K": 0.174, "400 K": 0.176, "500 K": 0.178, "600 K": 0.178}, "notes_on_the_results": {"cautions": ["In cell 5, some interpolated modes away from Γ are imaginary, and are left out."]}}, "minimum_thermal_conductivity": {"method": "Cahill and Pohl's formula, for comparison, with the speeds of sound from Voigt's averages of VASP's r²SCAN+rVV10 elastic constants. For those a learned potential proposed how the ions follow a strain.", "known_error": "It reads high. For about 35 chalcogenides, the value at 300 K was a median 1.3 times the measured one, and 1.1 to 2.1 for eight in ten. Such cells' Young's moduli average about 14% under the measured ones, so the speeds are probably a little low.", "longitudinal_and_transverse_speeds_km_per_s": [2.45, 1.32], "at_300_k_w_per_m_k": 0.3, "at_high_temperature_w_per_m_k": 0.3}, "thermodynamics": {"method": "Our harmonic sums over the same r²SCAN+rVV10 modes of our DFT code, at constant volume.", "known_error": "They weren't checked against measurements. They leave out anharmonicity, expansion, the glass transition and the configurational entropy.", "heat_capacity_j_per_g_k": {"100 K": 0.226, "150 K": 0.28, "200 K": 0.31, "250 K": 0.327, "300 K": 0.337, "400 K": 0.349, "500 K": 0.354, "600 K": 0.358}, "vibrational_entropy_at_300_k_j_per_k_and_mole_of_atoms": 37.1, "zero_point_energy_mev_per_atom": 32.6}, "vibrations": {"method": "Our sums over the same harmonic r²SCAN+rVV10 modes and Allen–Feldman diffusivities of our DFT code, with the cells pooled. A participation ratio is 1 where all atoms share a mode's energy equally.", "known_error": "They weren't checked against measurements. In four cells of various glasses, VASP's wavenumbers agreed within about 5 cm⁻¹ (root mean square). So small a cell describes the lowest band poorly, and overstates a localised mode's participation ratio.", "columns": ["per cent of the modes", "their mean diffusivity in mm²/s", "per cent of the conductivity at 300 K", "their mean participation ratio at Γ", "per cent of the infrared intensity at Γ, by the Born charges of every cell"], "by_wavenumber_per_cm": {"0 to 50": [13.4, 0.336, 37.5, 0.37, 1.5], "50 to 100": [21.1, 0.166, 29.2, 0.37, 5.4], "100 to 150": [17.0, 0.096, 13.4, 0.3, 10.1], "150 to 200": [10.0, 0.059, 4.7, 0.17, 12.7], "200 to 250": [6.9, 0.035, 1.8, 0.07, 14.2], "250 to 300": [11.2, 0.089, 7.3, 0.16, 31.2], "300 to 350": [12.4, 0.06, 5.2, 0.14, 13.9], "350 to 400": [6.4, 0.021, 0.9, 0.07, 8.7], "400 to 450": [1.5, 0.011, 0.1, 0.05, 2.3]}}, "dielectric_response": {"method": "Perturbation theory in r²SCAN+rVV10 by our DFT code, on one shifted k-point, with the ions' part from the harmonic modes at Γ. One soft mode can dominate that part in a cell, so these are medians over every cell.", "known_error": "These weren't checked against measurements, and defect levels in a quenched cell's gap can inflate them. In 99 chalcogenide cells the electronic constant was a median 6% above that of a method in VASP, and the static one 9%. In cells 1 and 6, the program warned that the k-points may be too few for this response.", "electronic_dielectric_constant": 7.3, "static_dielectric_constant": 17.1, "mean_born_charges_e": {"Ge": 2.73, "S": -1.89, "Sb": 3.02, "Se": -1.65}}, "run_times": ["r²SCAN+rVV10 relaxation, perturbation theory with a field and Allen–Feldman sums in our DFT code, 6 runs (98 to 102 atoms): 625 to 810 s each on 16 vCPUs (AMD EPYC)."]}